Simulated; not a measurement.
{"formula": "ZnAlCr4S8", "space_group": "F-43m", "property": "magnetic moments under pressure", "method": {"name": "r²SCAN, from cells of slightly less and more volume with the shape and atoms relaxed, at 0 K", "program": "dft", "known_error": "In our tests of r²SCAN on three strongly magnetic metals, the net moment's fall with pressure was within 12% of the measured one in two of them, but three times too small in YFe₂, and in 29 crystals whose d ln m/d ln V was 1 or more, another meta-GGA found no magnetic order in half, and typically differed by a factor of two in the rest."}, "notes": ["The remaining notes are on the crystal's structure and ground state.", "Without a U, r²SCAN can turn an insulating sulfide or selenide with moments into a metal, as r²SCAN did GaV₄S₈ in our tests, though most such metals had no gap in HSE06 either.", "r²SCAN can give a metal moments that are too large, or that the real one lacks, and can choose the wrong order."], "values": {"log_moment_slope_with_log_volume": 0.49, "hydrostatic_bulk_modulus_GPa": 93.1}, "structure": {"cell": {"a": 10.011}, "sites": [["Zn", "4a", 0, 0, 0], ["Al", "4c", 0.25, 0.25, 0.25], ["Cr", "16e", 0.6266, 0.6266, 0.6266], ["S", "16e", 0.3819, 0.3819, 0.3819], ["S", "16e", 0.8659, 0.8659, 0.8659]], "relaxed_in": "r²SCAN", "starting_structure": "a guess, made by putting other elements into another crystal's structure, and relaxing or resizing it with learned potentials"}, "ground_state": {"method": "r²SCAN", "program": "dft", "energy_above_hull_meV_per_atom": 20, "magnetic_order": "ferromagnetic"}, "notes_on_the_results": {"notes": ["With 2% less and more volume (steps of 0.02 in ln V), and the shape and atoms relaxed, in the same magnetic order, the pressure changes by +1.98 and −1.75 GPa, which is a bulk modulus of 93.1 GPa.", "The integral of the spin density's size, which is 0.99 μB per atom, changes by −0.81% when squeezed and by +1.17% when stretched, so d ln m/d ln V is 0.49. The net moment changes by −0.012 and +0.063 μB per formula unit.", "The remaining notes are on the crystal's structure and ground state.", "The ground state's Fermi level lies about 0.8 eV above a gap of about 0.9 eV, with 1 electron between them for every 14 atoms."]}, "run_times": {"this_property": ["r²SCAN relaxation in a fixed cell, 3 runs (14 atoms, 7×7×7 k-mesh, spin-polarised): from 17 s to 21 s (both of those: 3 steps) on 16 vCPUs (AMD EPYC), summing to 56 s."]}}